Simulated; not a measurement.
{"formula": "Pt2NiGe", "space_group": "Fmmm", "property": "orbital make-up of the electronic states", "method": {"name": "r²SCAN, with Löwdin's projections of the states", "program": "our DFT code", "known_error": "In our tests on 61 crystals, our DFT code and VASP agreed within 0.05 eV on a centre and 1 point on a share nine times in ten, but another choice of orbitals often changes a share by 10 to 60% of itself, and typically moves a centre by 0.1 eV, or by 0.3 for an early metal's d and 0.7 for a metal's p."}, "notes": ["Our DFT code projects the states on free atoms' orbitals, made orthogonal by Löwdin's method, and our own script averages over energy, so counts and shares are approximate.", "A shell's centre is the mean energy of the middle 80% of its filled states, over all its element's atoms, and its marks are the means around their 10% and 90% points. Its count includes its share of the bonds, so a formally empty shell has one too.", "Energies are from the Fermi level, and states are counted down to −12 eV, or −17 for Ge 4s and Ge 4p. A shell may have gaps between its marks, so its centre is a mean and needn't be a level. Weight in a distant band can pull a mark far out, and the centre too.", "Densities of states are of both spins, and are converged to about 5%, except beside narrow peaks and in dips. Those at the Fermi level are averaged over about 0.1 eV, so beside a steep edge they take in its tail.", "The rest of the states lies in shells that aren't named, such as most elements' outer s, or in no orbital, as between the atoms. Most metals' empty p shells aren't projected on, so their neighbours' counts and shares take in part of that weight.", "These states are calculated without spin–orbit coupling, which would split Pt 5d."], "values": {"filled_shells": {"Pt 5d": {"electrons_per_atom": 9.0, "centre_eV": -3.79, "lower_mark_eV": -6.2, "upper_mark_eV": -1.2}, "Ni 3d": {"electrons_per_atom": 8.9, "centre_eV": -1.66, "lower_mark_eV": -3.9, "upper_mark_eV": -0.5}, "Ge 4s": {"electrons_per_atom": 1.5, "centre_eV": -9.77, "lower_mark_eV": -11.8, "upper_mark_eV": -2.2}, "Ge 4p": {"electrons_per_atom": 2.7, "centre_eV": -5.42, "lower_mark_eV": -7.7, "upper_mark_eV": -2.2}}, "states_at_the_fermi_level_per_eV_per_atom": 0.25, "mean_states_per_eV_per_atom_in_ranges_from_the_fermi_level": {"−1.5 to 0 eV": 1.23, "−0.3 to 0 eV": 0.68, "0 to 0.3 eV": 0.19, "0 to 1.5 eV": 0.41}, "shares_at_the_fermi_level_percent": {"Ni 3d": 44, "Pt 5d": 43, "Ge 4p": 7, "Ge 4s": 2, "the rest": 4}, "states_at_the_fermi_level_per_eV_per_atom_of_its_element": {"Pt 5d": 0.22, "Ni 3d": 0.44, "Ge 4s": 0.02, "Ge 4p": 0.07}}, "structure": {"cell": {"a": 7.365, "b": 7.681, "c": 7.848}, "sites": [["Pt", "8f", 0.25, 0.25, 0.25], ["Pt", "8g", 0.1965, 0, 0], ["Ni", "8h", 0, 0.3024, 0], ["Ge", "8i", 0, 0, 0.2661]], "relaxed_in": "r²SCAN", "starting_structure": "a calculated one from the Materials Project"}, "ground_state": {"method": "r²SCAN", "program": "our DFT code", "energy_above_hull_meV_per_atom": 16, "magnetic_order": "none"}, "notes_on_the_results": {"notes": ["Within 1.5 eV of the Fermi level the density of states, per eV and atom and averaged over about 0.1 eV, is highest (2.12) at −1.45 eV. It stays above half of that from −1.93 to −0.68 eV. Within 1.5 eV of the Fermi level it is lowest (0.18) at +0.10 eV."]}, "run_times": {"this_property": ["Our DFT code, r²SCAN single point with density of states (8 atoms, 9×9×9 k-mesh, 17×17×17 k-mesh for the density of states): 44 s on 16 vCPUs (AMD EPYC)."]}}